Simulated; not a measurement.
{"formula": "Sr3TiO5", "space_group": "I4/mcm", "property": "quasiparticle band gap", "method": {"name": "G₀W₀ from r²SCAN with the DFT code's correction for the incomplete basis, without phonons or spin–orbit coupling, but for the values that name the coupling", "program": "The DFT code, with the basis correction from", "known_error": "In our tests on 28 compounds of Ti, V or Cr, G₀W₀ from r²SCAN with the basis correction and the self-energy's diagonal alone missed 9 measured band gaps by 0.3 eV on average (by 6% in the median) and by 0.9 at worst, and was too wide in 7 and too narrow in 2. It lay from 0.27 eV below to 2.61 eV above the 19 measured optical gaps, which excitons can lower, and differed from them by 32% in the median. Spin–orbit coupling was included in 24 of those tests."}, "notes": ["For the gap with spin–orbit coupling, each band edge is moved as the coupling moves it in r²SCAN.", "Excitons absorb light below this gap: by some tens of meV in a covalent semiconductor, by up to several tenths of an eV in an oxide, and by 1 to 4 eV where molecular ions or separate groups, such as NO₂⁻ or VO₄³⁻, hold them.", "Coordinates of k are in the reciprocal axes of the conventional cell."], "caution": "Some of these results are doubtful; see the notes after them.", "structure": {"cell": {"a": 6.897, "c": 11.448}, "sites": [["Sr", "4a", 0, 0, 0.25], ["Sr", "8h", 0.1791, 0.6791, 0], ["Ti", "4b", 0, 0.5, 0.25], ["O", "4c", 0, 0, 0], ["O", "16l", 0.1453, 0.6453, 0.3474]], "relaxed_in": "r²SCAN", "starting_structure": "a calculated one from the Alexandria database"}, "values": {"band_gap_eV": 5.38, "gap_type": "indirect, but nearly direct", "valence_top_at": "near k = (0.3, 0.3, 1)", "conduction_bottom_at": "zone-boundary point k = (0.5, 0.5, 0)", "least_direct_gap_eV": 5.41, "least_direct_gap_at": "zone-boundary point k = (0.5, 0.5, 0)", "numerical_error_eV": 0.25, "quasiparticle_weight_at_valence_top": 0.76, "quasiparticle_weight_at_conduction_bottom": 0.8, "gap_between_the_same_states_in_r²SCAN_eV": 3.48, "gap_between_the_same_states_with_bare_exchange_eV": 14.5, "band_gap_with_spin_orbit_eV": 5.37, "least_direct_gap_with_spin_orbit_eV": 5.41}, "ground_state": {"method": "r²SCAN", "program": "dft", "energy_above_hull_meV_per_atom": 64, "band_gap_eV": 3.47, "magnetic_order": "none"}, "notes_on_the_results": {"notes": ["At their nearest, the two edges' k-points lie 0.26 Å⁻¹ apart.", "Other k-points, in another valley or along a flat band, lie so near an edge in energy that whether the gap is direct is too close to tell. Taken at face value, the valence band is 0.04 eV lower at the zone-boundary point k = (0.5, 0.5, 0) than at a point near k = (0.3, 0.3, 1), and the conduction band is 0.10 eV higher at the zone-boundary point k = (0, 0, 1) than at the zone-boundary point k = (0.5, 0.5, 0).", "In r²SCAN the valence-band top is at the zone-boundary point k = (0.5, 0.5, 0), where G₀W₀'s band is too near its own top to tell which is higher.", "On 16 k-points, with the screening and the empty bands cut off at 100 eV, G₀W₀'s gap is an unconverged 5.28 eV between the final edge states. Extrapolating the mesh, from 8 and 16 points, changes that by −0.03 eV. The DFT code's own correction for the incomplete basis, taken from two further runs on that finer mesh, one without it and one with it and with the program's own choice of bands and screening cutoff, changes it by +0.12 eV. An edge lies between the mesh's points, where the correction is interpolated. The numerical error is about ±0.25 eV, mostly from the basis. The basis's share of that error isn't measured for this crystal, but is taken as 40% of the correction, and at least 0.25 eV.", "The compact d levels of Ti converge very slowly with the basis in GW, so where they form a band edge, the gap rests on the DFT code's correction for that basis, and may be off by a few tenths of an eV. Its accuracy isn't established for Ti, where the error may be larger.", "Spin–orbit coupling changes r²SCAN's gap by under 0.02 eV.", "As is usual, this G₀W₀ takes only the self-energy's diagonal, and linearises the quasiparticle equation. The weights Z are from the runs without the basis correction.", "The DFT code gives the quasiparticle levels and their correction for the basis, and our own scripts extrapolate them in k-points and interpolate them onto a denser mesh of k-points."]}, "run_times": {"this_property": ["G₀W₀@r²SCAN quasiparticle energies with their ground state, 2 runs (18 atoms, 690 bands, 100 eV screening cutoff): 19 s (2×2×2 k-mesh) and 26 s (16 k-points) on 4 vCPUs (AMD EPYC).", "r²SCAN single point with band energies (18 atoms, 32 k-points, bands at 2 k-points): 8 s on 4 vCPUs (AMD EPYC).", "G₀W₀@r²SCAN quasiparticle energies without the basis correction, with their ground state (18 atoms, 16 k-points, 690 bands, 100 eV screening cutoff): 34 s on 4 vCPUs (Intel Xeon).", "G₀W₀@r²SCAN quasiparticle energies with the basis correction, with their ground state (18 atoms, 16 k-points, 443 bands, 101 eV screening cutoff): 34 s on 4 vCPUs (Intel Xeon).", "r²SCAN+SOC single point with band energies (18 atoms, 32 k-points, with a search for the band edges over many further k-points): 10 s on 16 vCPUs (AMD EPYC).", "Together these used 11 vCPU-minutes."]}}